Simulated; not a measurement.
{"formula": "La2MgCu4Ga3", "space_group": "P-4m2", "property": "relaxed structure and formation energy", "method": {"name": "r²SCAN", "program": "dft", "known_error": "On alloys and other crystals with few anions or none in our tests, it missed measured formation enthalpies by 0.05 eV per atom and volumes by 1.5% on average."}, "notes": ["A learned potential took the relaxation's first steps, and DFT finished it. No distortion of lower symmetry was looked for, except any that an order of spins or orbitals brings, so the crystal may be unstable against one.", "The hull is built from a list of measured and predicted phases of these elements, in the same method. Most of those were relaxed by a learned potential and then loosely by DFT, which in a few left the potential's cell as it was.", "In our tests the cohesive energies of 22 transition metals missed by 0.4 eV per atom on average, and a compound carries its elements' errors in proportion.", "The states at the Fermi level are averaged over about 0.1 eV.", "A label such as Cu1 counts that element's sites, in the structure's order.", "The formation energy is relative to double hcp La, hcp Mg, fcc Cu and α-Ga.", "Our list of phases has no other structure of this formula, so none was compared."], "structure": {"cell": {"a": 4.352, "c": 9.972}, "sites": [["La", "2g", 0, 0.5, 0.2661], ["Mg", "1a", 0, 0, 0], ["Cu", "1c", 0.5, 0.5, 0.5], ["Cu", "1d", 0, 0, 0.5], ["Cu", "2g", 0, 0.5, 0.8647], ["Ga", "1b", 0.5, 0.5, 0], ["Ga", "2g", 0, 0.5, 0.6229]], "relaxed_in": "r²SCAN", "before_relaxation": {"source": "a calculated one from the Alexandria database", "space_group": "P-4m2", "cell": {"a": 4.357, "c": 10.147}, "sites": [["La", "2g", 0, 0.5, 0.2656], ["Mg", "1a", 0, 0, 0], ["Cu", "1c", 0.5, 0.5, 0.5], ["Cu", "1d", 0, 0, 0.5], ["Cu", "2g", 0, 0.5, 0.8637], ["Ga", "1b", 0.5, 0.5, 0], ["Ga", "2g", 0, 0.5, 0.6242]]}}, "values": {"formation_energy_eV_per_atom": -0.395, "energy_above_hull_meV_per_atom": 58, "cohesive_energy_eV_per_atom": 3.76, "band_gap_eV": 0.0, "states_at_fermi_level_per_eV_per_atom": 0.66, "unenhanced_sommerfeld_coefficient_mJ_per_K2_per_mol_of_atoms": 1.57, "density_g_per_cm3": 6.73, "volume_Å3_per_atom": 18.88, "magnetic_order": "none", "dimensions_of_bonding": 3, "is_polar": false, "nearest_neighbours_Å": {"Cu–Ga": 2.41, "Mg–Cu": 2.56, "La–Cu": 3.19}, "neighbours": {"La": "8 Cu (4 at 3.19 and 4 at 3.34 Å), 6 Ga (4 at 3.27 and 2 at 3.43 Å) and 2 Mg at 3.43 Å", "Mg": "4 Cu at 2.56 Å, 4 Ga at 3.08 Å and 4 La at 3.43 Å [distorted cuboctahedron]", "Cu1 and Cu2": "4 Ga at 2.50 Å, 4 Cu at 3.08 Å and 4 La at 3.19 Å", "Cu3": "3 Ga (1 at 2.41 and 2 at 2.56 Å), 2 Mg at 2.56 Å and 4 La at 3.34 Å", "Ga1": "4 Cu at 2.56 Å, 4 Mg at 3.08 Å and 4 La at 3.43 Å [distorted cuboctahedron]", "Ga2": "5 Cu (1 at 2.41 and 4 at 2.50 Å) and 4 La at 3.27 Å"}, "shortest_distances_of_other_pairs_Å": {"Ga–Ga": 3.93}, "lowest_mixture_of_other_formulas": [{"formula": "LaMg2Cu9", "space_group": "P6_3/mmc", "share_of_atoms": 0.533, "formation_energy_eV_per_atom": -0.149, "structure_is_from": "the Materials Project"}, {"formula": "LaGa2", "space_group": "P6/mmm", "share_of_atoms": 0.433, "formation_energy_eV_per_atom": -0.819, "structure_is_from": "the Materials Project"}, {"formula": "LaMgGa", "space_group": "P-62m", "share_of_atoms": 0.033, "formation_energy_eV_per_atom": -0.548, "structure_is_from": "the Materials Project"}], "energy_above_that_mixture_meV_per_atom": 58}, "notes_on_the_results": {"notes": ["No lower state came from starting with parallel or opposed spins."]}, "run_times": {"relaxation_and_ground_state": ["The learned potential PET-MAD, first guess at the structure, which DFT may not use (10 atoms): 15 s on 4 vCPUs (AMD EPYC).", "r²SCAN single point, 8 runs (10 atoms): from 11 s (192 k-points, light settings) to 4.8 min (192 k-points, spin-polarised, light settings) on 4 vCPUs (AMD EPYC), summing to 11 min.", "r²SCAN single point, 4 runs (20 atoms, spin-polarised, light settings): from 60 s (96 k-points) to 2.6 min (98 k-points) on 16 vCPUs, summing to 6.6 min.", "r²SCAN relaxation (10 atoms, 196 k-points, 6 steps): 3.4 min on 4 vCPUs (AMD EPYC).", "r²SCAN single point with band energies (10 atoms, 256 k-points, bands at 126 k-points): 13 s on 16 vCPUs (AMD EPYC).", "Together these used 2.8 vCPU-hours."]}}